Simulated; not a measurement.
{"formula": "YCuF6", "space_group": "R-3", "property": "band gap", "method": {"name": "HSE06, without phonons or spin–orbit coupling", "program": "dft", "known_error": "In our tests on 44 magnetic insulators of 3d metals, HSE06 missed the measured gap, mostly an edge of absorption, by 0.7 eV on average, and was usually too wide."}, "notes": ["Whether the gap is direct is judged in the zone of the magnetic cell, which is twice as large as the crystal's primitive cell and folds its bands.", "Excitations within a partly filled d shell can absorb light far below this gap.", "The remaining notes are on the crystal's structure and ground state.", "r²SCAN can choose the wrong magnetic order, or give one to a crystal that really has none."], "structure": {"cell": {"a": 5.182, "c": 14.184}, "sites": [["Y", "3a", 0, 0, 0], ["Cu", "3b", 0, 0, 0.5], ["F", "18f", 0.0155, 0.3022, 0.5775]], "relaxed_in": "r²SCAN", "starting_structure": "a calculated one from the Alexandria database"}, "values": {"band_gap_eV": 4.34, "gap_type": "indirect, but nearly direct", "least_direct_gap_eV": 4.35}, "ground_state": {"method": "r²SCAN", "program": "dft", "energy_above_hull_meV_per_atom": 58, "band_gap_eV": 2.29, "magnetic_order": "antiferromagnetic"}, "run_times": {"this_property": ["HSE06 single point with band energies (16 atoms, 32 k-points, bands at 1 k-point, spin-polarised): 43 s on 16 vCPUs (AMD EPYC)."]}}